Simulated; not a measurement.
{"title": "The resistivity that dilute C adds to Al5W", "method": "Plane-wave PAW DFT in our DFT code, at 570 eV with a Fermi–Dirac smearing of 0.1 eV. In a small cell of 96 sites, r²SCAN relaxed each defect from one or more shaken starts with no symmetry, and the lowest end was searched for lower electronic and magnetic states in each functional but LAK, which is run without spin, and only where r²SCAN finds no moment. A moment that gains under 0.01 eV is dropped. That form, and up to two within 0.2 eV of it, were then relaxed with their symmetry held in a large cell of 216 sites at the crystal's own lattice, which chose between them. The resistivity is that of a lone defect in the infinite metal, to all orders in the large cell's self-consistent potential (on 3×3×3 k-points), and is averaged over its equivalent sites and orientations. One at.% is one defect for each 100 of the crystal's atoms. PBEsol, RPBE and LAK take the same structure, scaled to their own volume of the crystal. It's the cold, dilute limit, with no phonons, clusters or Kondo effect, and with no spin–orbit coupling unless that is named.", "our tests": "In our r²SCAN tests on about ten symmetric defects in six good metals, a denser mesh or a smearing of 0.04 eV changed the resistivity by at most 2%, and a cell of half the size by at most 4% (or 5% for one very weak scatterer). On 28 impurities' places, about twice as many fresh starts of the same kinds found nothing lower by more than about 0.01 eV, but other kinds of start often did. The functionals' spread is no bound on the error. Every guest between the sites also had a separate search, which began with it in a host atom's place. That found a lower form for about one in twelve, all in compounds, and their records give that form or tell of it. About half of all the guests between the sites also had a wider search in VASP, which led to a form lower than ours for about 4% of them, so some of the rest probably have one too. Where H, B, C, N, O, F, P, S, Cl or Ar stands for a host atom, it was also searched from farther off that site. That found a lower form or pair at about one site in five, as their records say. Other guests had that search only in a few roomy hosts. About 600 of the searched sites also had a wider search in VASP, which led to a still lower form or pair at about 4% of them, so some of the rest probably have one too.", "lab check": "This method passed its lab check on elemental metals. The main method differed from the measured residual resistivities of 67 solutes and vacancies, in 12 elemental metals, by 30% on average, where our limit for passing is 35%. The 6 vacancies were off by a factor of 1.6 on average (5 too high), and the 12 solutes in cobalt by a factor of 1.6 on average (11 too low). The worst was a magnetic solute, too low by a factor of 4.9 in r²SCAN, but within a quarter in three other functionals. The main method differed from 6 less certain values, among them Ru's only two, by a factor of 2.3 on average. We found no measurement for Rh, Ir or a compound.", "host": {"formula": "Al5W", "structure": "space group P6_322", "space group": "P6_322 (182)", "a, b and c in r²SCAN, Å": [4.869, 4.869, 8.835]}, "defects": [{"defect": "C between the sites", "the added resistivity in the dilute limit, in µΩ·cm per at.%, as a mean over directions": {"r²SCAN": 62.0, "PBEsol": 63.1, "RPBE": 63.4, "LAK": 60.3}, "the methods' range, as % of their mean": 5, "that resistivity along each axis, in r²SCAN": {"a": 54.6, "c": 76.8}, "that resistivity from the small cell, in r²SCAN": {"relaxed": 62.8, "relaxed, with spin–orbit coupling": 64.1}, "the relaxed defect, in r²SCAN": {"nearest atoms' distances from it, Å (and those of their sites in the perfect crystal)": ["1 Al at 1.97 (1.96)", "1 Al at 2.02 (1.95)", "1 Al at 2.03 (1.90)", "1 Al at 2.05 (2.01)", "1 Al at 2.06 (1.99)", "1 W at 2.06 (1.98)"], "largest move of a host atom, Å": 0.15, "swelling of the crystal at a fixed number of sites, Å³, from the stress": 8.0}, "search": {"starts": 7, "of which ended in this form": 4, "next lowest ends, in r²SCAN": [{"eV higher, in the small cell": 0.29, "nearest atoms": {"Al": 5}, "shortest distance, Å": 1.89}, {"eV higher, in the small cell": 0.62, "nearest atoms": {"Al": 4, "W": 1}, "shortest distance, Å": 1.93}]}, "doubts": ["Some of these results are doubtful; see the notes after them."], "notes_on_the_results": {"doubts": ["Defects add very much in this crystal, as they do in semimetals. The value is only the slope at vanishing concentration, with the pure, cold crystal's Fermi level. A whole at.% would shift and blur the bands, and may add far less, as it may at room temperature."]}}, {"defect": "C bound to a vacancy on the Al site 2b", "the added resistivity in the dilute limit, in µΩ·cm per at.%, as a mean over directions": {"r²SCAN": 35.9, "PBEsol": 35.5, "RPBE": 36.1, "LAK": 36.9}, "the methods' range, as % of their mean": 4, "that resistivity along each axis, in r²SCAN": {"a": 32.3, "c": 43.1}, "that resistivity from the small cell, in r²SCAN": {"relaxed": 34.3, "with the host's atoms left on their sites": 34.8, "relaxed, with spin–orbit coupling": 35.9}, "the relaxed defect, in r²SCAN": {"nearest atoms' distances from it, Å (and those of their sites in the perfect crystal)": ["1 Al at 1.96 (2.01)", "1 W at 1.98 (1.93)", "1 Al at 2.02 (1.93)", "1 Al at 2.03 (2.01)", "1 Al at 2.08 (2.02)"], "largest move of a host atom, Å": 0.12, "distance from the site's middle, Å": 1.89, "swelling of the crystal at a fixed number of sites, Å³, from the stress": 3.2}, "search": {"starts": 6, "of which ended in this form": 3, "next lowest ends, in r²SCAN": [{"eV higher, in the small cell": 0.55, "nearest atoms": {"Al": 3, "W": 2}, "shortest distance, Å": 1.99}, {"eV higher, in the small cell": 2.24, "nearest atoms": {"Al": 3, "W": 1}, "shortest distance, Å": 1.88}]}, "doubts": ["Some of these results are doubtful; see the notes after them."], "notes_on_the_results": {"doubts": ["Defects add very much in this crystal, as they do in semimetals. The value is only the slope at vanishing concentration, with the pure, cold crystal's Fermi level. A whole at.% would shift and blur the bands, and may add far less, as it may at room temperature."]}}, {"defect": "C bound to a vacancy on the Al site 2d", "the added resistivity in the dilute limit, in µΩ·cm per at.%, as a mean over directions": {"r²SCAN": 50.7, "PBEsol": 50.6, "RPBE": 51.2, "LAK": 50.2}, "the methods' range, as % of their mean": 2, "that resistivity along each axis, in r²SCAN": {"a": 45.6, "c": 60.9}, "that resistivity from the small cell, in r²SCAN": {"relaxed": 48.8, "with the host's atoms left on their sites": 52.9, "relaxed, with spin–orbit coupling": 50.6}, "the relaxed defect, in r²SCAN": {"nearest atoms' distances from it, Å (and those of their sites in the perfect crystal)": ["1 Al at 1.96 (2.03)", "1 W at 1.99 (1.92)", "1 Al at 2.01 (1.85)", "1 Al at 2.04 (2.07)", "1 Al at 2.10 (2.05)"], "largest move of a host atom, Å": 0.19, "distance from the site's middle, Å": 1.9, "swelling of the crystal at a fixed number of sites, Å³, from the stress": 3.2}, "search": {"starts": 6, "of which ended in this form": 2, "next lowest ends, in r²SCAN": [{"eV higher, in the small cell": 0.22, "nearest atoms": {"Al": 3, "W": 2}, "shortest distance, Å": 2.02}, {"eV higher, in the small cell": 2.05, "nearest atoms": {"W": 3, "Al": 3}, "shortest distance, Å": 1.9}]}, "doubts": ["Some of these results are doubtful; see the notes after them."], "notes_on_the_results": {"doubts": ["Defects add very much in this crystal, as they do in semimetals. The value is only the slope at vanishing concentration, with the pure, cold crystal's Fermi level. A whole at.% would shift and blur the bands, and may add far less, as it may at room temperature."]}}, {"defect": "C bound to a vacancy on the Al site 6g", "the added resistivity in the dilute limit, in µΩ·cm per at.%, as a mean over directions": {"r²SCAN": 51.3, "PBEsol": 51.5, "RPBE": 51.9, "LAK": 50.6}, "the methods' range, as % of their mean": 3, "that resistivity along each axis, in r²SCAN": {"a": 46.2, "c": 61.4}, "that resistivity from the small cell, in r²SCAN": {"relaxed": 51.3, "with the host's atoms left on their sites": 59.7, "relaxed, with spin–orbit coupling": 53.1}, "the relaxed defect, in r²SCAN": {"nearest atoms' distances from it, Å (and those of their sites in the perfect crystal)": ["1 W at 1.96 (1.91)", "1 Al at 1.97 (2.03)", "1 Al at 2.01 (1.91)", "1 Al at 2.02 (2.01)", "1 Al at 2.10 (2.01)"], "largest move of a host atom, Å": 0.14, "distance from the site's middle, Å": 1.93, "swelling of the crystal at a fixed number of sites, Å³, from the stress": 3.3}, "search": {"starts": 10, "of which ended in this form": 1, "next lowest ends, in r²SCAN": [{"eV higher, in the large cell": 0.07, "nearest atoms": {"W": 1, "Al": 4}, "shortest distance, Å": 1.96}, {"eV higher, in the small cell": 0.46, "nearest atoms": {"W": 1, "Al": 3}, "shortest distance, Å": 1.94}, {"eV higher, in the small cell": 0.66, "nearest atoms": {"Al": 4, "W": 1}, "shortest distance, Å": 1.97}]}, "doubts": ["Some of these results are doubtful; see the notes after them."], "notes_on_the_results": {"doubts": ["Defects add very much in this crystal, as they do in semimetals. The value is only the slope at vanishing concentration, with the pure, cold crystal's Fermi level. A whole at.% would shift and blur the bands, and may add far less, as it may at room temperature."]}}, {"defect": "C begun on the W site, with a host atom displaced", "the added resistivity in the dilute limit, in µΩ·cm per at.%, as a mean over directions": {"r²SCAN": 88.4, "PBEsol": 91.2, "RPBE": 92.8, "LAK": 86.9}, "the methods' range, as % of their mean": 7, "that resistivity along each axis, in r²SCAN": {"a": 79.1, "c": 107.0}, "that resistivity from the small cell, in r²SCAN": {"relaxed": 88.2, "with the host's atoms left on their sites": 97.2, "relaxed, with spin–orbit coupling": 90.3}, "the relaxed defect, in r²SCAN": {"nearest atoms' distances from it, Å (and those of their sites in the perfect crystal)": ["1 Al at 1.94 (3.21)", "1 Al at 2.00 (1.91)", "1 Al at 2.01 (1.95)", "1 Al at 2.09 (2.00)", "1 Al at 2.11 (2.07)", "1 Al at 2.18 (2.25)"], "largest move of a host atom, Å": 2.68, "distance from the site's middle, Å": 1.68, "swelling of the crystal at a fixed number of sites, Å³, from the stress": 7.3}, "search": {"starts": 9, "of which ended in this form": 2, "next lowest ends, in r²SCAN": [{"eV higher, in the large cell": 0.09, "nearest atoms": {"Al": 6}, "shortest distance, Å": 1.97}, {"eV higher, in the large cell": 0.11, "nearest atoms": {"Al": 5}, "shortest distance, Å": 1.98}, {"eV higher, in the small cell": 0.87, "nearest atoms": {"Al": 4}, "shortest distance, Å": 1.91}]}, "doubts": ["Some of these results are doubtful; see the notes after them."], "notes_on_the_results": {"doubts": ["Defects add very much in this crystal, as they do in semimetals. The value is only the slope at vanishing concentration, with the pure, cold crystal's Fermi level. A whole at.% would shift and blur the bands, and may add far less, as it may at room temperature.", "A host atom has moved 2.68 Å from its site, so the name says only how the defect began, and the method is less reliable for it."]}}], "where it sits": {"about": "Each place's energy over the lowest one's, in eV, with any host atom that it replaces returned to the crystal. Vibrations are left out, and this doesn't say how much dissolves. The energies depend on the host's chemical potentials, and are given at the two outer bounds, where one of its own point defects costs nothing. A compound that forms a second phase first can stop an eV or more short of either. A functional is left out if those defects lack it, or if in it they would form by themselves. A place that is lowest at both bounds is lowest at any composition, and otherwise these don't settle it.", "at the bound that is rich in Al": {"between the sites": {"r²SCAN": 0.0, "PBEsol": 0.0, "RPBE": 0.0}, "bound to a vacancy on the Al site 2b": {"r²SCAN": 1.42, "PBEsol": 1.49, "RPBE": 1.26}, "bound to a vacancy on the Al site 2d": {"r²SCAN": 1.58, "PBEsol": 1.61, "RPBE": 1.4}, "bound to a vacancy on the Al site 6g": {"r²SCAN": 1.11, "PBEsol": 1.18, "RPBE": 0.97}, "begun on the W site, with a host atom displaced": {"r²SCAN": 0.01, "PBEsol": 0.2, "RPBE": 0.05}}, "at the bound that is rich in W": {"between the sites": {"r²SCAN": 0.0, "PBEsol": 0.0, "RPBE": 0.0}, "bound to a vacancy on the Al site 2b": {"r²SCAN": 0.89, "PBEsol": 1.0, "RPBE": 0.78}, "bound to a vacancy on the Al site 2d": {"r²SCAN": 1.05, "PBEsol": 1.12, "RPBE": 0.92}, "bound to a vacancy on the Al site 6g": {"r²SCAN": 0.58, "PBEsol": 0.69, "RPBE": 0.49}, "begun on the W site, with a host atom displaced": {"r²SCAN": 2.67, "PBEsol": 2.66, "RPBE": 2.45}}, "halfway between those": {"between the sites": {"r²SCAN": 0.0, "PBEsol": 0.0, "RPBE": 0.0}, "bound to a vacancy on the Al site 2b": {"r²SCAN": 1.16, "PBEsol": 1.24, "RPBE": 1.02}, "bound to a vacancy on the Al site 2d": {"r²SCAN": 1.32, "PBEsol": 1.37, "RPBE": 1.16}, "bound to a vacancy on the Al site 6g": {"r²SCAN": 0.85, "PBEsol": 0.93, "RPBE": 0.73}, "begun on the W site, with a host atom displaced": {"r²SCAN": 1.34, "PBEsol": 1.43, "RPBE": 1.25}}}, "series": ["The resistivity of C between the sites in conductors for wiring (those whose own defects typically add over 60 µΩ·cm per at.%)", "The resistivity of foreign atoms between the sites of Al5W", "The resistivity of C in place of an atom in conductors for wiring (those whose own defects typically add over 60 µΩ·cm per at.%)", "The resistivity of foreign atoms on the Al site 2b of Al5W", "The resistivity of foreign atoms on the Al site 2d of Al5W", "The resistivity of foreign atoms on the Al site 6g of Al5W", "The resistivity of foreign atoms on the W site of Al5W"], "structures, in r²SCAN": {"crystal": {"primitive vectors, Å": [[4.869, 0.0, 0.0], [-2.4345, 4.2167, 0.0], [0.0, 0.0, 8.8346]], "atoms, Å": ["Al 0 0 6.6259", "Al 0 0 2.2086", "Al 0 2.8111 6.6259", "Al 2.4345 1.4056 2.2086", "Al 0.8212 1.4223 0", "Al -0.8212 1.4223 4.4173", "Al 1.6423 0 4.4173", "Al 3.2267 0 0", "Al -1.6133 2.7944 0", "Al 1.6133 2.7944 4.4173", "W 0 2.8111 2.2086", "W 2.4345 1.4056 6.6259"], "supercell, in primitive vectors": [[3, 0, 0], [0, 3, 0], [0, 0, 2]]}, "C between the sites": {"place in the crystal, Å": [-0.771, 1.353, 1.116], "nearest atoms, from there": ["C 0 0 0", "Al -0.867 -1.353 -1.133", "Al 1.663 0.096 -1.148", "Al 0.773 -1.486 1.153", "Al -0.84 1.451 -1.174", "W 0.804 1.509 1.141", "Al -1.727 0.005 1.129", "Al -0.055 0.079 3.345", "Al 3.256 0.068 1.107", "Al 1.61 -2.823 -1.138", "W -1.691 -2.808 1.118", "Al 1.573 2.899 -1.119", "Al -3.308 0.061 -1.153", "Al -1.657 2.892 1.1", "Al 0.762 -1.367 -3.344", "Al 0.769 1.47 -3.317", "W -1.68 0.048 -3.35", "Al 2.418 -1.336 3.303", "W 3.194 -2.746 1.089", "Al 2.407 1.452 3.324", "Al -2.459 -1.372 3.321", "Al -0.071 -2.808 3.326", "Al -0.842 -4.133 -1.118", "Al -2.468 1.443 3.311", "Al 4.009 -1.361 -1.127", "Al -0.02 2.892 3.325", "Al 0.762 -4.207 1.089"]}, "C bound to a vacancy on the Al site 2b": {"place in the crystal, Å": [0.0, 0.0, 6.626], "nearest atoms, from there": ["C -0.795 1.382 1.017", "Al 1.586 0 -2.121", "Al -0.813 -1.37 -2.115", "Al 0.802 1.387 2.154", "Al -1.599 -0.092 2.155", "Al 0.828 -1.432 2.16", "Al -0.796 1.408 -2.197", "Al 2.364 -1.364 0.008", "Al -2.429 -1.443 -0.015", "Al 0.112 2.835 -0.05", "W -2.479 1.426 -0.022", "W -0.01 -2.9 0.004", "W 2.536 1.452 -0.01", "Al 1.594 -2.777 -2.191", "Al 3.204 0.004 2.2", "Al -3.215 -0.014 -2.219", "Al 1.63 2.768 -2.227", "Al -1.598 -2.814 2.208", "Al -1.617 2.833 2.262", "Al -0.001 -0.004 -4.388", "Al 0.022 -0.003 4.399", "Al 4.019 -1.412 -2.193", "Al -0.798 4.191 -2.214", "Al 3.25 -2.784 2.2", "Al -4.039 -1.42 2.2"]}, "C bound to a vacancy on the Al site 2d": {"place in the crystal, Å": [0.0, 2.811, 6.626], "nearest atoms, from there": ["C -1.633 0.048 -0.963", "Al -0.766 1.371 -2.117", "Al 0.799 -1.357 2.115", "Al 0.756 1.377 2.122", "Al -0.768 -1.356 -2.16", "Al 2.335 1.351 -0.013", "Al 1.632 -0.031 -2.176", "Al -1.607 -0.033 2.202", "Al 0.021 -2.794 0.009", "Al -2.415 1.569 0.086", "W -2.497 -1.451 0.026", "W 2.499 -1.452 -0.01", "W 0.011 2.94 0.018", "Al 3.241 -0.021 2.186", "Al 1.603 2.825 -2.193", "Al 1.652 -2.806 -2.203", "Al -1.638 -2.828 2.212", "Al -1.571 2.867 2.226", "Al -3.315 0.003 -2.215", "W -0.004 -0.002 4.393", "W 0.015 0.003 -4.405", "Al 3.229 2.818 2.189", "Al 3.224 -2.821 2.21", "Al -0.83 4.2 -2.217", "Al 4.064 1.398 -2.199", "Al -3.227 -2.837 -2.207", "Al -0.822 -4.218 -2.205"]}, "C bound to a vacancy on the Al site 6g": {"place in the crystal, Å": [0.821, 1.422, 0.0], "nearest atoms, from there": ["C 0.761 -1.351 -1.149", "Al 1.527 0.016 2.159", "Al -2.32 1.287 0.022", "Al -0.812 -1.345 2.143", "Al -0.024 2.682 0.02", "Al -0.805 1.391 -2.194", "Al 2.382 -1.387 0.063", "Al 2.41 1.374 -0.013", "Al 0.005 -2.778 -0.016", "Al -0.948 -1.446 -2.2", "W 1.651 -0.012 -2.278", "W -0.848 1.433 2.283", "Al -2.503 -1.438 0.019", "Al 1.598 2.79 2.213", "Al 1.604 2.805 -2.201", "W -3.24 -0.023 -2.205", "Al -3.251 -0.013 2.216", "W 1.613 -2.83 2.224", "Al 1.613 -2.928 -2.25", "Al 0.81 -1.412 4.41", "Al -1.626 0.005 -4.416", "Al 0.789 1.383 4.433", "Al -1.649 -0.001 4.427", "Al 0.79 1.391 -4.445", "Al 0.834 -1.428 -4.47", "Al -3.236 2.778 -2.179"]}, "C begun on the W site, with a host atom displaced": {"place in the crystal, Å": [0.0, 2.811, 2.209], "nearest atoms, from there": ["Al -0.247 0.008 0.097", "C 1.355 0.045 -1", "Al 0.819 -1.42 -2.27", "Al -0.808 1.448 2.269", "Al 1.601 -0.027 2.312", "Al -0.863 -1.405 2.282", "Al 0.804 1.513 -2.237", "Al 2.521 -1.387 0.016", "Al -2.515 -1.436 0.002", "Al -0.07 -2.914 0", "Al -2.526 1.461 -0.049", "Al 2.548 1.423 0.02", "Al -0.079 2.933 0.02", "Al -1.624 -2.658 -2.207", "Al 1.614 -2.738 2.19", "Al 3.183 0 -2.195", "Al 1.568 2.784 2.189", "Al -1.613 2.769 -2.18", "Al -3.222 -0.01 2.212", "Al -0.062 -0.017 -4.376", "Al -0.021 0.003 4.437", "Al -3.953 -1.313 -2.234", "W 2.407 -4.151 -0.017", "W 2.419 4.174 -0.015", "Al 4.065 -1.376 2.231", "Al -4.063 1.419 -2.222"]}}, "run_times": ["r²SCAN relaxation of the perfect crystal in our DFT code (12 atoms): 27 s on 8 vCPUs (AMD EPYC).", "r²SCAN relaxations from several starts, without symmetry, in our DFT code, 5 runs (96 to 97 atoms): 1,465 to 4,303 s each on 16 vCPUs (Intel Xeon, Intel Xeon 6975P-C).", "r²SCAN search for lower electronic states in our DFT code, 3 runs (96 to 97 atoms): 848 to 1,238 s each on 16 vCPUs (AMD EPYC 9755, Intel Xeon 6975P-C).", "PBEsol stresses of the perfect crystal, for its volume, in our DFT code (12 atoms): 53 s on 8 vCPUs (AMD EPYC).", "PBEsol search for lower electronic states in our DFT code, 5 runs (96 to 97 atoms): 251 to 669 s each on 16 vCPUs (AMD EPYC, Intel Xeon).", "RPBE stresses of the perfect crystal, for its volume, in our DFT code (12 atoms): 53 s on 8 vCPUs (AMD EPYC).", "RPBE search for lower electronic states in our DFT code, 4 runs (96 to 97 atoms): 307 to 629 s each on 16 vCPUs (AMD EPYC, Intel Xeon, Intel Xeon 6975P-C).", "r²SCAN relaxation in our DFT code, 8 runs (216 to 217 atoms): 461 to 1,607 s each on 16 vCPUs (AMD EPYC, AMD EPYC 9755, Intel Xeon, Intel Xeon 6975P-C, Intel Xeon Platinum 8259CL).", "r²SCAN residual resistivity in our DFT code, in which at least one calculation stopped for want of memory, 2 runs: 519 to 532 s each on 16 vCPUs (Intel Xeon 6975P-C).", "r²SCAN residual resistivity in our DFT code, 2 runs (216 to 217 atoms): 32 to 36 s each on one H100.", "PBEsol residual resistivity in our DFT code, 5 runs (216 to 217 atoms): 305 to 680 s each on 16 vCPUs (AMD EPYC, Intel Xeon 6975P-C).", "RPBE residual resistivity in our DFT code, 5 runs (216 to 217 atoms): 479 to 1,026 s each on 16 vCPUs (AMD EPYC 9755, Intel Xeon, Intel Xeon 6975P-C).", "LAK stresses of the perfect crystal, for its volume, in our DFT code (12 atoms): 88 s on 8 vCPUs (Intel Xeon).", "LAK residual resistivity in our DFT code, 5 runs (216 to 217 atoms): 647 to 1,455 s each on 16 vCPUs (AMD EPYC 9755, Intel Xeon, Intel Xeon 6975P-C, Intel Xeon Platinum 8488C).", "r²SCAN residual resistivity in our DFT code, 12 runs (96 to 216 atoms): 268 to 1,206 s each on 16 vCPUs (AMD EPYC, AMD EPYC 9755, Intel Xeon 6975P-C, Intel Xeon Platinum 8488C).", "r²SCAN+SOC residual resistivity in our DFT code, in which at least one calculation stopped for want of memory, 5 runs: 3 to 174 s each on 16 vCPUs (AMD EPYC, AMD EPYC 9755).", "r²SCAN+SOC residual resistivity in our DFT code, 5 runs (96 to 97 atoms): 69 to 81 s each on one H100.", "r²SCAN single point on the perfect supercell in our DFT code, 2 runs (96 to 216 atoms): 33 to 43 s each on 16 vCPUs (AMD EPYC).", "PBEsol single point on the perfect supercell in our DFT code (216 atoms): 43 s on 16 vCPUs (AMD EPYC).", "RPBE single point on the perfect supercell in our DFT code (216 atoms): 62 s on 16 vCPUs (AMD EPYC).", "r²SCAN stresses of the perfect crystal, for its volume, in our DFT code (12 atoms): 86 s on 8 vCPUs (Intel Xeon).", "r²SCAN search for lower electronic states in our DFT code, in which at least one calculation stopped for want of memory, 2 runs: 908 to 990 s each on 16 vCPUs (Intel Xeon 6975P-C).", "r²SCAN search for lower electronic states in our DFT code (96 atoms): 31 s on one H100.", "r²SCAN search for lower electronic states in our DFT code (96 atoms): 652 s on 32 vCPUs (AMD EPYC 9755).", "RPBE search for lower electronic states in our DFT code, in which at least one calculation stopped for want of memory: 260 s on 16 vCPUs (AMD EPYC).", "RPBE search for lower electronic states in our DFT code (96 atoms): 23 s on one H100."]}